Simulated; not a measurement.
{"material": "amorphous SiO₂/largely crystalline HfO₂ with an oxide layer of 75% Zr and 25% Ta", "family": "dipole layers between amorphous silica and largely crystalline hafnia", "design": {"dopant": "Zr", "codopant": "Ta", "share": 25}, "added_cations_1e14_per_cm2": {"Ta": 1.81, "Zr": 5.44}, "method": "Learned potentials made this structure. NEP89 quenched the two films, and PET-MAD relaxed them, and then, with every mass set to 25 u, melted the middle of the stack at 5000 K, held it at 3200 K for 4.5 ps, cooled it to 1400 K in 9 ps and then to 100 K, and relaxed it. r²SCAN at 500 eV (PAW, Γ point, dipole correction) then relaxed it for up to 12 steps, towards 0.12 eV/Å. Atoms tagged 0 stayed where the potentials put them, and those tagged 2 moved as one body. The undoped stacks' and crystalline oxides' values were calculated beforehand in the DFT code, with the same PAW files. A threshold shift is the vacuum step of a blank, which is the same stack with a layer of HfO₂, less this stack's.", "check_against_measurements": "This method missed its check: for six elements, differences between mean shifts were 0.32 V off, where 0.25 was allowed and predicting no change gives 0.44. That supports a large change's direction, and not its size. The other quantities are unchecked. No measured shift was compared for Zr.", "limits": "There is no silicon channel, gate metal or fixed charge, and the layer was put at the interface by hand. The potentials have no explicit long-range electrostatics. PET-MAD's energies favour large dipoles more than r²SCAN's do, so it probably exaggerates differences between layers. The slab's free faces can set its gap. The melt's height is fixed by an assumed volume for each oxide, which the added thickness mostly repeats.", "note": "This is one small glass. Its step scatters from glass to glass by 0.6 to 1.2 V, depending on the layer, so only the mean of many is a prediction. A state's shares are as the DFT code divides it among the atoms, and another division would give other shares.", "zero_of_the_shifts": "The blank only adds HfO₂ to HfO₂, which should shift nothing, yet its vacuum step lies 0.26 ± 0.05 V from that of the stack with no layer, for an unknown cause. So the zero of these shifts is unsure by about that much, and those from the blank were mostly more negative than the measured ones. This layer's mean shift is negative from the blank and positive from the stack with no layer, so the calculation doesn't show which way it moves a threshold.", "threshold_shift_of_all_cells_V": {"mean": -0.126, "standard_error": 0.059, "cells": 127, "mean_from_the_stack_with_no_layer": 0.139}, "r2SCAN": {"vacuum_step_hafnia_less_silica_eV": -1.657, "slab_gap_eV": 3.616, "highest_filled_state_shares": {"Si": 0.0, "O": 0.95, "Hf": 0.05, "Zr": 0.0, "Ta": 0.0}, "lowest_empty_state_shares": {"Si": 0.01, "O": 0.36, "Hf": 0.11, "Zr": 0.15, "Ta": 0.37}, "threshold_shift_V": -0.425, "largest_force_left_eV_per_angstrom": 0.102, "dopants": {"Ta": {"effective_coordination_number": 4.79, "oxygen_bond_angstrom": 1.919, "share_of_its_oxygens_on_Si": 0.2, "share_of_its_oxygens_on_Hf": 0.5}, "Zr": {"effective_coordination_number": 5.12, "oxygen_bond_angstrom": 2.063, "share_of_its_oxygens_on_Si": 0.38, "share_of_its_oxygens_on_Hf": 0.54}}, "Si_O_Si_bridges": 42, "oxygens_on_one_Si": 12, "O_O_bonds": 0}, "structure_from_the_learned_potentials": {"cell_angstrom": [10.5, 10.5, 29.0], "elements": "Si Si Si O O Si O Si O O O O O Si O Si O Si O O O Si O O Si O O O O O Si Si Si O Si Si O Si O O O O Si O Si O O O O O Si Si O O O Si Si O O O Si O O Si O O O O O O O O Hf O O O Hf O O O O O O O O O O O Hf Hf O O O O Hf O Hf Hf Hf Hf Hf O O O O Hf O Hf O Hf Hf O O O O Hf O O Hf O Hf Hf Hf O O Hf Hf O Hf Hf O O O O Hf O O O O O O O O O Zr O O Zr Zr O Zr O O Ta O O O O O Ta O O Zr O O O Zr O O", "tags": "1000001001111010101000100000111111001100000110100011111111101111011010001222122122122221111112211121212112121222112111222112211122122121112212211111111111111111111111111", "positions_angstrom": [[5.741, 7.002, 13.072], [4.351, 6.326, 8.611], [2.448, 8.462, 7.762], [2.838, 4.144, 5.922], [7.627, 9.33, 5.064], [5.653, 1.527, 7.512], [5.128, 0.808, 8.811], [7.677, 0.293, 5.759], [6.146, 0.677, 6.192], [6.531, 4.479, 10.3], [7.248, 9.648, 10.291], [4.179, 6.039, 10.186], [10.171, 4.716, 14.248], [7.079, 5.138, 5.865], [8.356, 0.043, 14.359], [1.261, 4.443, 6.172], [1.493, 3.669, 10.098], [0.442, 7.311, 6.113], [4.478, 9.65, 10.578], [1.574, 8.473, 6.379], [0.241, 3.421, 5.371], [9.214, 2.897, 5.687], [8.087, 6.477, 9.662], [8.537, 1.519, 5.028], [8.112, 7.9, 5.695], [5.745, 7.101, 8.453], [7.882, 7.853, 7.316], [10.353, 6.924, 7.564], [9.327, 4.145, 9.664], [9.348, 10.319, 11.85], [0.096, 7.534, 9.091], [8.836, 10.003, 10.299], [5.045, 4.857, 10.947], [2.853, 5.672, 15.321], [7.291, 6.694, 8.305], [4.309, 4.074, 6.601], [8.794, 8.356, 16.076], [5.957, 9.641, 11.295], [3.362, 9.729, 8.11], [4.557, 2.524, 6.913], [8.149, 4.062, 5.303], [8.451, 0.153, 7.177], [8.473, 1.536, 8.045], [9.608, 8.682, 9.721], [3.835, 0.118, 9.434], [7.405, 5.312, 7.456], [1.474, 8.382, 9.044], [3.285, 7.091, 7.677], [7.002, 2.208, 8.115], [9.685, 7.836, 5.26], [10.299, 8.398, 15.436], [8.11, 5.006, 10.393], [0.419, 6.133, 9.87], [6.258, 1.084, 15.268], [0.745, 9.598, 16.089], [9.686, 10.25, 13.443], [2.631, 2.761, 10.842], [9.031, 0.918, 9.477], [0.246, 0.873, 14.024], [4.376, 4.826, 8.035], [3.868, 6.953, 15.323], [5.369, 5.602, 12.348], [1.959, 2.589, 12.302], [0.405, 4.579, 9.316], [0.984, 4.418, 7.792], [2.879, 1.304, 10.059], [6.109, 0.465, 12.214], [9.368, 2.627, 7.285], [0.509, 7.011, 15.673], [7.318, 6.586, 5.13], [1.026, 5.926, 5.534], [5.529, 4.662, 5.675], [2.289, 9.844, 20.211], [3.824, 6.35, 22.149], [6.312, 1.104, 23.908], [3.824, 9.85, 22.151], [7.247, 2.96, 19.965], [6.354, 6.35, 21.952], [1.107, 6.346, 21.973], [5.229, 4.303, 20.355], [6.311, 4.602, 23.906], [3.512, 1.096, 23.969], [7.662, 0.82, 19.972], [8.751, 8.098, 23.972], [1.066, 4.597, 23.929], [6.312, 8.107, 23.902], [9.081, 2.843, 22.157], [3.196, 8.153, 16.202], [6.029, 10.058, 19.52], [7.423, 10.213, 16.438], [3.715, 9.789, 18.627], [10.291, 1.012, 20.373], [4.231, 5.979, 18.719], [6.353, 9.857, 21.948], [2.363, 6.347, 23.552], [5.103, 6.29, 16.191], [2.27, 6.121, 19.59], [0.854, 5.112, 15.999], [10.199, 1.095, 22.452], [0.582, 2.812, 19.758], [7.604, 9.848, 23.536], [5.539, 8.13, 20.235], [1.108, 9.848, 21.971], [7.704, 4.947, 15.864], [2.321, 4.136, 20.1], [2.363, 2.846, 23.552], [8.926, 2.658, 13.055], [10.196, 4.595, 22.454], [9.476, 8.17, 20.189], [7.604, 6.348, 23.539], [2.363, 9.847, 23.553], [9.081, 9.846, 22.155], [7.536, 9.275, 18.446], [5.102, 1.262, 20.339], [6.356, 2.846, 21.949], [3.775, 2.798, 19.912], [4.036, 2.88, 17.994], [6.695, 3.336, 18.029], [7.604, 2.844, 23.538], [3.511, 8.097, 23.968], [4.942, 4.6, 22.433], [6.033, 6.211, 19.731], [9.397, 6.244, 19.362], [1.108, 2.842, 21.97], [3.827, 2.849, 22.153], [9.228, 10.075, 19.307], [3.954, 4.71, 16.979], [9.774, 5.041, 17.465], [4.942, 8.101, 22.43], [4.944, 1.1, 22.432], [2.087, 4.938, 17.61], [1.067, 8.099, 23.929], [8.75, 4.594, 23.97], [4.414, 7.46, 13.915], [10.197, 8.098, 22.454], [7.414, 6.569, 18.235], [2.371, 1.414, 20.128], [7.724, 4.959, 20.106], [1.068, 1.099, 23.929], [8.754, 1.094, 23.971], [0.688, 6.817, 18.747], [9.081, 6.347, 22.16], [3.51, 4.599, 23.967], [2.672, 7.943, 20.361], [7.128, 1.59, 13.485], [8.47, 5.288, 11.915], [1.096, 9.705, 18.62], [7.139, 7.021, 16.201], [0.401, 2.888, 13.507], [10.338, 4.71, 20.343], [0.31, 1.307, 16.333], [4.518, 3.378, 15.606], [1.162, 3.031, 15.389], [8.386, 3.71, 17.2], [9.024, 2.454, 16.017], [0.922, 2.201, 17.916], [6.074, 8.236, 12.1], [6.562, 3.436, 13.61], [5.934, 0.559, 17.694], [2.47, 9.546, 17.206], [9.037, 2.946, 18.95], [10.22, 8.776, 13.849], [4.677, 1.664, 16.44], [6.212, 8.73, 16.014], [2.832, 0.643, 16.321], [4.08, 3.543, 10.98], [8.1, 4.652, 13.739], [7.01, 6.635, 14.048], [9.271, 0.297, 17.393]]}, "structure_after_r2SCAN": {"cell_angstrom": [10.5, 10.5, 29.0], "elements": "Si Si Si O O Si O Si O O O O O Si O Si O Si O O O Si O O Si O O O O O Si Si Si O Si Si O Si O O O O Si O Si O O O O O Si Si O O O Si Si O O O Si O O Si O O O O O O O O Hf O O O Hf O O O O O O O O O O O Hf Hf O O O O Hf O Hf Hf Hf Hf Hf O O O O Hf O Hf O Hf Hf O O O O Hf O O Hf O Hf Hf Hf O O Hf Hf O Hf Hf O O O O Hf O O O O O O O O O Zr O O Zr Zr O Zr O O Ta O O O O O Ta O O Zr O O O Zr O O", "tags": "1000001001111010101000100000111111001100000110100011111111101111011010001222122122122221111112211121212112121222112111222112211122122121112212211111111111111111111111111", "positions_angstrom": [[5.713, 6.697, 13.053], [4.351, 6.326, 8.611], [2.448, 8.462, 7.762], [2.838, 4.144, 5.922], [7.627, 9.33, 5.064], [5.653, 1.527, 7.512], [5.143, 0.795, 8.819], [7.677, 0.293, 5.759], [6.146, 0.677, 6.192], [6.473, 4.373, 10.152], [7.205, 9.435, 10.268], [4.176, 5.993, 10.181], [10.136, 4.304, 14.196], [7.079, 5.138, 5.865], [8.344, -0.383, 14.354], [1.261, 4.443, 6.172], [1.411, 3.538, 10.079], [0.442, 7.311, 6.113], [4.481, 9.509, 10.522], [1.574, 8.473, 6.379], [0.241, 3.421, 5.371], [9.214, 2.897, 5.687], [8.046, 6.41, 9.682], [8.537, 1.519, 5.028], [8.112, 7.9, 5.695], [5.745, 7.101, 8.453], [7.882, 7.853, 7.316], [10.353, 6.924, 7.564], [9.293, 4.082, 9.577], [9.273, 10.072, 11.833], [0.119, 7.477, 9.092], [8.774, 9.876, 10.263], [5.005, 4.722, 10.84], [2.803, 5.133, 15.253], [7.291, 6.694, 8.305], [4.309, 4.074, 6.601], [8.744, 7.836, 15.995], [5.926, 9.384, 11.286], [3.362, 9.729, 8.11], [4.557, 2.524, 6.913], [8.149, 4.062, 5.303], [8.451, 0.153, 7.177], [8.473, 1.536, 8.045], [9.595, 8.606, 9.664], [3.87, 0.056, 9.433], [7.405, 5.312, 7.456], [1.492, 8.332, 9.056], [3.285, 7.091, 7.677], [7.002, 2.208, 8.115], [9.685, 7.836, 5.26], [10.237, 7.908, 15.338], [8.046, 4.891, 10.317], [0.407, 6.066, 9.868], [6.253, 0.625, 15.278], [0.661, 9.112, 16.014], [9.645, 9.845, 13.4], [2.577, 2.64, 10.795], [8.949, 0.836, 9.494], [0.227, 0.453, 13.959], [4.376, 4.826, 8.035], [3.817, 6.409, 15.275], [5.378, 5.311, 12.292], [1.938, 2.398, 12.257], [0.377, 4.516, 9.303], [0.984, 4.418, 7.792], [2.857, 1.188, 10.042], [6.078, 0.162, 12.255], [9.368, 2.627, 7.285], [0.472, 6.535, 15.601], [7.318, 6.586, 5.13], [1.026, 5.926, 5.534], [5.529, 4.662, 5.675], [2.258, 9.177, 20.142], [3.797, 5.682, 22.089], [6.284, 0.436, 23.848], [3.797, 9.182, 22.091], [7.196, 2.324, 19.89], [6.326, 5.682, 21.891], [1.079, 5.678, 21.912], [5.197, 3.628, 20.301], [6.283, 3.933, 23.845], [3.484, 0.428, 23.909], [7.625, 0.178, 19.91], [8.724, 7.43, 23.911], [1.038, 3.929, 23.868], [6.284, 7.438, 23.841], [9.053, 2.175, 22.097], [3.115, 7.563, 16.188], [6.007, 9.421, 19.449], [7.384, 9.703, 16.387], [3.641, 9.17, 18.561], [10.237, 0.381, 20.309], [4.21, 5.334, 18.68], [6.326, 9.189, 21.887], [2.335, 5.679, 23.492], [5.059, 5.741, 16.128], [2.224, 5.469, 19.545], [0.794, 4.632, 15.966], [10.171, 0.427, 22.392], [0.534, 2.168, 19.688], [7.576, 9.18, 23.476], [5.514, 7.478, 20.169], [1.08, 9.18, 21.911], [7.696, 4.492, 15.797], [2.284, 3.478, 20.035], [2.335, 2.178, 23.491], [8.878, 2.301, 13.032], [10.168, 3.927, 22.394], [9.426, 7.532, 20.139], [7.576, 5.68, 23.478], [2.335, 9.179, 23.492], [9.053, 9.178, 22.095], [7.514, 8.65, 18.363], [5.061, 0.605, 20.28], [6.328, 2.178, 21.889], [3.725, 2.135, 19.857], [3.989, 2.301, 17.944], [6.617, 2.804, 17.962], [7.576, 2.176, 23.478], [3.484, 7.429, 23.908], [4.915, 3.932, 22.372], [5.992, 5.56, 19.681], [9.348, 5.607, 19.329], [1.081, 2.173, 21.909], [3.799, 2.18, 22.093], [9.201, 9.448, 19.226], [3.909, 4.13, 16.913], [9.738, 4.472, 17.424], [4.914, 7.433, 22.37], [4.916, 0.432, 22.372], [2.052, 4.367, 17.55], [1.04, 7.431, 23.869], [8.722, 3.926, 23.909], [4.357, 7.038, 13.91], [10.169, 7.43, 22.394], [7.378, 5.944, 18.206], [2.318, 0.756, 20.064], [7.692, 4.304, 20.067], [1.04, 0.431, 23.869], [8.726, 0.426, 23.91], [0.642, 6.182, 18.729], [9.054, 5.679, 22.099], [3.482, 3.931, 23.907], [2.652, 7.28, 20.321], [7.117, 1.232, 13.533], [8.384, 5.008, 11.863], [1.022, 9.055, 18.583], [7.072, 6.532, 16.19], [0.356, 2.498, 13.463], [10.305, 4.056, 20.286], [0.209, 0.795, 16.247], [4.431, 2.791, 15.542], [1.051, 2.563, 15.369], [8.298, 3.2, 17.136], [8.906, 1.934, 15.95], [0.911, 1.576, 17.852], [5.989, 7.967, 12.092], [6.52, 3.072, 13.634], [5.891, -0.019, 17.668], [2.38, 8.979, 17.136], [8.971, 2.339, 18.841], [10.15, 8.344, 13.759], [4.618, 1.091, 16.405], [6.152, 8.233, 15.969], [2.808, 0.054, 16.25], [4.008, 3.44, 10.858], [8.056, 4.288, 13.664], [6.969, 6.282, 14.024], [9.215, -0.237, 17.345]]}, "run_times": ["melt and quench of 2 cells with the learned potential PET-MAD, 64 runs (169 atoms): 3,575 to 5,745 s each on 4 vCPUs (AMD EPYC).", "r²SCAN relaxation, 128 runs (169 atoms): 101 to 1,097 s each on 16 vCPUs (AMD EPYC, Intel Xeon).", "HSE06 single point, 4 runs (169 atoms): 649 to 826 s each on 16 vCPUs (AMD EPYC, Intel Xeon)."]}